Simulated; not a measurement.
{"formula": "Gd3ONTe2", "space_group": "Pnma", "property": "band gap", "method": {"name": "HSE06, without phonons or spin–orbit coupling, but for the values that name the coupling", "program": "dft", "known_error": "In our tests on 150 semiconductors to which it gave 1 to 4 eV, HSE06 missed the measured gap by 0.3 eV on average, and was up to about 1 eV too narrow in ionic ones."}, "notes": ["That is with the moments along c, and is only an estimate, since a magnet's band edges may be other states in the two methods.", "Coordinates of k are in the reciprocal axes of the conventional cell.", "The remaining notes are on the crystal's structure and ground state.", "r²SCAN can choose the wrong magnetic order, or give one to a crystal that really has none."], "structure": {"cell": {"a": 13.458, "b": 4.096, "c": 12.21}, "sites": [["Gd", "4c", 0.0223, 0.25, 0.1208], ["Gd", "4c", 0.189, 0.25, 0.8526], ["Gd", "4c", 0.3949, 0.25, 0.1154], ["O", "4c", 0.0404, 0.25, 0.9333], ["N", "4c", 0.3697, 0.25, 0.2894], ["Te", "4c", 0.2722, 0.25, 0.5726], ["Te", "4c", 0.4337, 0.25, 0.848]], "relaxed_in": "r²SCAN", "starting_structure": "a calculated one from the Materials Project"}, "values": {"band_gap_eV": 1.69, "gap_type": "direct", "valence_top_at": "zone-boundary point k = (0, 0, 0.5)", "conduction_bottom_at": "zone-boundary point k = (0, 0, 0.5)", "least_direct_gap_eV": 1.69, "band_gap_with_spin_orbit_eV": 1.62}, "ground_state": {"method": "r²SCAN", "program": "dft", "energy_above_hull_meV_per_atom": 0, "band_gap_eV": 1.32, "band_gap_with_spin_orbit_eV": 1.25, "magnetic_order": "antiferromagnetic"}, "notes_on_the_results": {"notes": ["The gap with spin–orbit coupling is HSE06's, less the 0.07 eV that the coupling takes from the gap in r²SCAN on this structure."]}, "run_times": {"this_property": ["HSE06 single point with band energies (28 atoms, 12 k-points, bands at 3 k-points, spin-polarised): 1.7 min on 32 vCPUs (AMD EPYC).", "PBEsol+U single point (28 atoms, 4 k-points, spin-polarised): 21 s on 4 vCPUs (AMD EPYC).", "HSE06 single point (28 atoms, 12 k-points, spin-polarised): 69 s on 32 vCPUs (AMD EPYC).", "Together these used 93 vCPU-minutes."]}}